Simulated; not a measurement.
{"formula": "Sc6Mg2Fe", "space_group": "Amm2", "property": "plasma frequency and Fermi velocity", "method": {"name": "r²SCAN", "program": "The DFT code and BoltzTraP2 26.3.1", "known_error": "In our tests on 28 metals, its plasma frequencies missed the measured ones by 13% in the median and were mostly too high, most of all in the magnets Fe and FeSn, at 1.7 and 2.6 times the measured."}, "notes": ["BoltzTraP2 interpolated the bands from 443 irreducible k-points. The sums over the Fermi surface are at 300 K, without spin–orbit coupling. The plasma frequency is Drude's, unscreened. All electrons are taken to have one mean free path λ, which isn't calculated. Correlations that make electrons heavier are left out.", "These are the figures of the magnetic order that is given, and can change much with that order.", "The remaining notes are on the crystal's structure and ground state.", "r²SCAN puts the magnetic metals Cr, Fe and Co too low in energy beside many of their compounds, so one that has been made can seem unstable, most of all where that element is among its competing phases.", "r²SCAN can give a metal moments that are too large, or that the real one lacks, and can choose the wrong order."], "structure": {"cell": {"a": 3.424, "b": 14.386, "c": 8.465}, "sites": [["Sc", "2a", 0, 0, 0], ["Sc", "2b", 0.5, 0, 0.3511], ["Sc", "4d", 0, 0.1152, 0.616], ["Sc", "4e", 0.5, 0.1813, 0.9253], ["Mg", "4d", 0, 0.1707, 0.242], ["Fe", "2b", 0.5, 0, 0.7624]], "relaxed_in": "r²SCAN", "starting_structure": "a calculated one from the Alexandria database"}, "values": {"plasma_frequency_eV": 1.75, "rms_fermi_velocity_1e5_m_per_s": 1.77, "resistivity_times_mean_free_path_1e-16_ohm_m2": 32.2, "lowest_plasma_frequency_eV": 1.12, "highest_plasma_frequency_eV": 1.99, "resistivity_times_mean_free_path_along_best_axis_1e-16_ohm_m2": 25.4, "resistivity_times_mean_free_path_along_worst_axis_1e-16_ohm_m2": 65.5, "spin_polarisation_of_current_percent": -23}, "ground_state": {"method": "r²SCAN", "program": "dft", "energy_above_hull_meV_per_atom": 98, "magnetic_order": "ferrimagnetic"}, "notes_on_the_results": {"notes": ["The plasma frequency is 1.99 eV along a, 1.98 along b and 1.12 along c, with a root mean square of 1.75.", "The resistivity times λ is 25.4 × 10⁻¹⁶ Ω m² along a, 25.9 along b and 65.5 along c, with a harmonic mean of 32.2.", "The mean plasma frequency is 1.08 eV for the majority spin and 1.37 eV for the minority spin, which add in squares. In these sums the two spins have 0.49 and 0.38 states per eV and atom, with root-mean-square velocities of 1.46 and 2.10 × 10⁵ m/s. With one relaxation time, the current's spin polarisation is 23%, in favour of the minority spin."]}, "run_times": {"this_property": ["r²SCAN single point with band energies, 5 runs (9 atoms, 540 k-points, spin-polarised): from 54 s (bands at 320 k-points) to 74 s (bands at 175 k-points) on 16 vCPUs (AMD EPYC), summing to 5.3 min.", "BoltzTraP2, band interpolation and Boltzmann transport, 3 runs (9 atoms, 20 bands): from 5 s (72 irreducible k-points) to 5 s (443 irreducible k-points) on 4 vCPUs (AMD EPYC), summing to 15 s.", "Together these used 86 vCPU-minutes."]}}